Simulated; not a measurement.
{"formula": "Eu3InP3", "space_group": "Pnma", "property": "plasma frequency and Fermi velocity", "method": {"name": "r²SCAN+rVV10", "program": "The DFT code and BoltzTraP2 26.3.1", "known_error": "In our tests on 28 metals, its plasma frequencies missed the measured ones by 13% in the median and were mostly too high, most of all in the magnets Fe and FeSn, at 1.7 and 2.6 times the measured."}, "notes": ["BoltzTraP2 interpolated the bands from 2584 irreducible k-points. The sums over the Fermi surface are at 300 K, without spin–orbit coupling. The plasma frequency is Drude's, unscreened. All electrons are taken to have one mean free path λ, which isn't calculated. Correlations that make electrons heavier are left out.", "These are the figures of the magnetic order that is given, and can change much with that order.", "The remaining notes are on the crystal's structure and ground state.", "r²SCAN can make the volume of a compound of divalent Eu 5% too small."], "caution": "Some of these results are doubtful; see the notes after them.", "values": {"plasma_frequency_eV": 0.62, "rms_fermi_velocity_1e5_m_per_s": 1.42, "resistivity_times_mean_free_path_1e-16_ohm_m2": 221, "lowest_plasma_frequency_eV": 0.42, "highest_plasma_frequency_eV": 0.89, "resistivity_times_mean_free_path_along_best_axis_1e-16_ohm_m2": 121, "resistivity_times_mean_free_path_along_worst_axis_1e-16_ohm_m2": 386, "spin_polarisation_of_current_percent": 47}, "structure": {"cell": {"a": 12.54, "b": 4.23, "c": 13.331}, "sites": [["Eu", "4c", 0.0743, 0.25, 0.1078], ["Eu", "4c", 0.2748, 0.25, 0.2969], ["Eu", "4c", 0.3562, 0.25, 0.0053], ["In", "4c", 0.0493, 0.25, 0.6989], ["P", "4c", 0.052, 0.25, 0.3613], ["P", "4c", 0.0941, 0.25, 0.8884], ["P", "4c", 0.2461, 0.25, 0.6293]], "relaxed_in": "r²SCAN+rVV10", "starting_structure": "a measured one from the Crystallography Open Database"}, "ground_state": {"method": "r²SCAN+rVV10", "program": "dft", "energy_above_hull_meV_per_atom": 20, "magnetic_order": "ferromagnetic"}, "notes_on_the_results": {"notes": ["The plasma frequency is 0.89 eV along b, 0.44 along a and 0.42 along c, with a root mean square of 0.62.", "The resistivity times λ is 121 × 10⁻¹⁶ Ω m² along b, 367 along a and 386 along c, with a harmonic mean of 221.", "The mean plasma frequency is 0.53 eV for the majority spin and 0.32 eV for the minority spin, which add in squares. In these sums the two spins have 0.18 and 0.01 states per eV and atom, with root-mean-square velocities of 1.25 and 3.00 × 10⁵ m/s. With one relaxation time, the current's spin polarisation is 47%, in favour of the majority spin.", "r²SCAN+rVV10 puts europium's filled 4f states too high, so the real crystal may be a semiconductor, with no Fermi surface.", "In this method it has few carriers, whose number rests on a slight overlap of the bands, so these figures are only rough.", "The remaining notes are on the crystal's structure and ground state.", "r²SCAN puts europium's filled 4f states too high, which often closes a gap, and then makes its magnetic order unreliable. In that functional the crystal's electrons nearly fill whole bands, so the real one may well be a semiconductor.", "r²SCAN+rVV10 can choose the wrong magnetic order in a metal."]}, "run_times": {"this_property": ["r²SCAN+rVV10 single point with band energies, 37 runs (28 atoms, 144 k-points, spin-polarised): from 79 s (bands at 128 k-points) to 3.6 min (bands at 160 k-points) on 16 vCPUs (AMD EPYC), summing to 89 min.", "BoltzTraP2, band interpolation and Boltzmann transport, 6 runs (28 atoms): from 6 s (84 bands, 28 irreducible k-points) to 97 s (85 bands, 2,584 irreducible k-points) on 4 vCPUs (AMD EPYC), summing to 2.6 min.", "Together these used 24 vCPU-hours."]}}